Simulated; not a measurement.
{"formula": "LaMgON", "space_group": "Pmc2_1", "property": "band gap", "method": {"name": "HSE06, without phonons or spin–orbit coupling, but for the values that name the coupling", "program": "dft", "known_error": "In our tests on 150 semiconductors to which it gave 1 to 4 eV, HSE06 missed the measured gap by 0.3 eV on average, and was up to about 1 eV too narrow in ionic ones."}, "notes": ["Coordinates of k are in the reciprocal axes of the conventional cell."], "structure": {"cell": {"a": 3.982, "b": 6.023, "c": 5.467}, "sites": [["La", "2a", 0, 0.2115, 0], ["Mg", "2b", 0.5, 0.3159, 0.4831], ["O", "2b", 0.5, 0.379, 0.1256], ["N", "2a", 0, 0.1822, 0.5398]], "relaxed_in": "r²SCAN", "starting_structure": "a calculated one from the Open Quantum Materials Database"}, "values": {"band_gap_eV": 2.0, "gap_type": "indirect", "valence_top_at": "zone-boundary point k = (0.5, 0, 0)", "conduction_bottom_at": "Γ", "least_direct_gap_eV": 2.11, "least_direct_gap_at": "Γ", "band_gap_with_spin_orbit_eV": 1.98}, "ground_state": {"method": "r²SCAN", "program": "dft", "energy_above_hull_meV_per_atom": 147, "band_gap_eV": 1.35, "magnetic_order": "none"}, "notes_on_the_results": {"notes": ["The gap with spin–orbit coupling is HSE06's, less the 0.02 eV that the coupling takes from the gap in r²SCAN on this structure."]}, "run_times": {"this_property": ["HSE06 single point with band energies (8 atoms, 175 k-points, bands at 4 k-points): 22 s on 16 vCPUs (AMD EPYC).", "r²SCAN+SOC single point with band energies (8 atoms, 72 k-points, with a search for the band edges over many further k-points): 21 s on 16 vCPUs (AMD EPYC).", "Together these used 11 vCPU-minutes.", "Of these, the runs added for a study of the band edges with spin–orbit coupling (methods run: r²SCAN+SOC) used 5.6 vCPU-minutes.", "A calculation may also rest on runs that weren't added for it."]}}